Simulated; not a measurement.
{"formula": "BaMn2Sn2", "space_group": "I4/mmm", "property": "magnetocrystalline anisotropy and orbital moments", "method": {"name": "r²SCAN with spin–orbit coupling, in the projected form, by second variation, summed by tetrahedra", "program": "dft", "known_error": "On 20 ferromagnetic metals in our tests, given their measured structures and orders, it had the measured easy direction for 16 and the anisotropy constant within a factor of two for 10, but another order can reverse its sign. r²SCAN has no unique form for spins that can tilt. On 60 random magnets with small cells, in the DFT code but with smearing, older PAW data and coarser k-meshes, the spin–orbit part in its multicollinear form, which we trust less, differed from the projected form's by a median of 21%, and had the other sign for 6. In the projected form, second variation came within 10% of self-consistent runs for 56 of the 58 of those that had both."}, "notes": ["In the calculated order, spins are opposed in all of the Mn–Mn pairs at 3.36 Å and in none at 4.75 Å. The real crystal's pattern can be another.", "The anisotropy is for 0 K, and includes the dipolar energy. We haven't tested the orbital moments against measurements.", "The remaining notes are on the crystal's structure and ground state.", "r²SCAN can give a metal moments that are too large, or that the real one lacks, and can choose the wrong order.", "r²SCAN's large moments on Mn made several metals' volumes over 5% too large in our tests."], "values": {"anisotropy_constant_MJ_per_m3": 0.62, "anisotropy_energy_meV_per_magnetic_atom": 0.26, "easy_axis": "c", "direction_is_clear_of_the_k_point_error": true, "orbital_moments_μB": {"spins along c": {"Mn": 0.022}, "spins along a": {"Mn": 0.01}}}, "structure": {"cell": {"a": 4.752, "c": 11.771}, "sites": [["Ba", "2a", 0, 0, 0], ["Mn", "4d", 0, 0.5, 0.25], ["Sn", "4e", 0, 0, 0.3735]], "relaxed_in": "r²SCAN", "starting_structure": "a calculated one from the Materials Project"}, "ground_state": {"method": "r²SCAN", "program": "dft", "energy_above_hull_meV_per_atom": 0, "magnetic_order": "antiferromagnetic"}, "notes_on_the_results": {"notes": ["Spin–orbit coupling is added to the collinear state by second variation. In r²SCAN the spin moments within atomic spheres are Mn ±4.15 μB.", "The easy axis is c. Spins at right angles to it, along a, cost 0.255 meV per magnetic atom more, so K = 0.62 MJ/m³, to within about 0.14 from the k-points and how they are summed.", "In meV per magnetic atom, the energy along a less that along c is made of +0.324 from spin–orbit coupling in second variation with smearing, −0.117 from removing the smearing and +0.049 from the dipolar fields between the atoms (without a sample's shape). Half the change in each element's spin–orbit energy is Ba −0.027, Mn +0.122, Sn +0.249. That splits what two elements cause together equally between them, and would add up to the first part if second order were exact.", "Orbital moments are means over a site's atoms, projected on orthogonalised (Löwdin) atomic orbitals, in second variation, and positive where parallel to the atom's spin.", "The dipolar part is summed over the spin density of the run without spin–orbit coupling. It leaves out each atom's field on itself, taking an atom to be all the points that lie nearest to it. With touching spheres as the atoms, it would be +0.048 meV per magnetic atom, in place of +0.049.", "In its projected form, r²SCAN sees the spin density only along the direction that is being tested, so a tilt of the spins away from that direction has no exchange field.", "The finest k-mesh has 11,664 points. The directions' energies are summed on it by tetrahedra, which have no smearing but converge more slowly with the k-mesh. The density, the spin and orbital moments and the elements' shares have a Gaussian smearing of 0.1 eV. The PAW data and the cutoff, of 528 eV, are the defaults of the DFT code."]}, "run_times": {"this_property": ["r²SCAN single point (5 atoms, 432 k-points, spin-polarised): 36 s on 4 vCPUs (Intel Xeon).", "NumPy and SciPy, dipolar sum over the spin density: 5 s on 4 vCPUs (Intel Xeon).", "r²SCAN single point with force-theorem magnetic anisotropy, continued from the converged state, 2 runs (5 atoms, 432 k-points, spin-polarised): 4.3 min (3,456-point k-mesh for the non-self-consistent bands) and 11 min (11,664-point k-mesh for the non-self-consistent bands) on 4 vCPUs (Intel Xeon).", "Together these used 65 vCPU-minutes."]}}